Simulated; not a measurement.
{"formula": "Ac2Zn6Si3", "space_group": "P-62m", "property": "relaxed structure and formation energy", "method": {"name": "r²SCAN", "program": "dft", "known_error": "On alloys and other crystals with few anions or none in our tests, it missed measured formation enthalpies by 0.05 eV per atom and volumes by 1.5% on average."}, "notes": ["A learned potential took the relaxation's first steps, and DFT finished it. No distortion of lower symmetry was looked for, except any that an order of spins or orbitals brings, so the crystal may be unstable against one.", "The values with spin–orbit coupling rest on a further run, with no atom moved. All the others leave it out.", "The hull is built from a list of measured and predicted phases of these elements, in the same method. Most of those were relaxed by a learned potential and then loosely by DFT, which in a few left the potential's cell as it was.", "The states at the Fermi level are averaged over about 0.1 eV.", "A label such as Zn1 counts that element's sites, in the structure's order.", "The formation energy is relative to fcc Ac, hcp Zn and diamond Si.", "Our list of phases has no other structure of this formula, so none was compared.", "Actinium has no stable isotope, so this crystal is radioactive."], "values": {"formation_energy_eV_per_atom": -0.406, "energy_above_hull_meV_per_atom": 12, "cohesive_energy_eV_per_atom": 3.12, "band_gap_eV": 0.0, "states_at_fermi_level_per_eV_per_atom": 0.1, "unenhanced_sommerfeld_coefficient_mJ_per_K2_per_mol_of_atoms": 0.23, "density_g_per_cm3": 7.14, "volume_Å3_per_atom": 19.67, "magnetic_order": "none", "formation_energy_with_spin_orbit_eV_per_atom": -0.404, "band_gap_with_spin_orbit_eV": 0.0, "states_at_fermi_level_with_spin_orbit_per_eV_per_atom": 0.1, "dimensions_of_bonding": 3, "is_polar": false, "nearest_neighbours_Å": {"Zn–Zn": 2.49, "Zn–Si": 2.51, "Ac–Si": 3.24}, "neighbours": {"Ac": "6 Si at 3.24 Å and 9 Zn (3 at 3.28 and 6 at 3.44 Å)", "Zn1": "6 Zn (2 at 2.49 and 4 at 2.90 Å), 2 Si at 2.51 Å and 2 Ac at 3.28 Å", "Zn2": "3 Si (2 at 2.58 and 1 at 2.62 Å), 4 Zn at 2.90 Å and 4 Ac at 3.44 Å", "Si": "5 Zn (2 at 2.51, 2 at 2.58 and 1 at 2.62 Å) and 4 Ac at 3.24 Å"}, "lowest_mixture_of_other_formulas": [{"formula": "AcZn13", "space_group": "Fm-3c", "share_of_atoms": 0.482, "formation_energy_eV_per_atom": -0.244, "structure_is_by_analogy": true}, {"formula": "Ac3Zn2Si4", "space_group": "C2/m", "share_of_atoms": 0.442, "formation_energy_eV_per_atom": -0.678, "structure_is_from": "Alexandria"}, {"formula": "Si", "share_of_atoms": 0.076}], "energy_above_that_mixture_meV_per_atom": 12}, "structure": {"cell": {"a": 7.706, "c": 4.208}, "sites": [["Ac", "2c", "1/3", "2/3", 0], ["Zn", "3f", 0.1867, 0, 0], ["Zn", "3g", 0.7033, 0, 0.5], ["Si", "3g", 0.3636, 0, 0.5]], "relaxed_in": "r²SCAN", "before_relaxation": {"source": "a calculated one from the Open Quantum Materials Database", "space_group": "P-62m", "cell": {"a": 7.735, "c": 4.208}, "sites": [["Ac", "2c", "1/3", "2/3", 0], ["Zn", "3f", 0.1882, 0, 0], ["Zn", "3g", 0.7033, 0, 0.5], ["Si", "3g", 0.3669, 0, 0.5]]}}, "notes_on_the_results": {"notes": ["The relaxed crystal is itself among the listed phases, one from OQMD.", "No lower state came from starting with parallel spins.", "It has no gap, as the valence and conduction bands overlap, by at least 0.48 eV.", "With spin–orbit coupling it has no gap, as the valence and conduction bands overlap by at least 0.47 eV. Without it there is none, as they overlap by at least 0.48 eV. The two overlaps come from different k-points, so a change in them needn't all be the coupling's."]}, "run_times": {"relaxation_and_ground_state": ["The learned potential PET-MAD, first guess at the structure, which DFT may not use (11 atoms): 11 s on 4 vCPUs (AMD EPYC).", "r²SCAN single point, 5 runs (11 atoms): from 24 s (225 k-points, light settings) to 92 s (225 k-points, spin-polarised, light settings) on 4 vCPUs (Intel Xeon), summing to 5.5 min.", "r²SCAN relaxation (11 atoms, 225 k-points, 5 steps): 15 s on 16 vCPUs (AMD EPYC).", "r²SCAN single point with band energies, 2 runs (11 atoms, 250 k-points): 25 s (bands at 294 k-points) and 34 s (bands at 120 k-points) on 16 vCPUs.", "r²SCAN single point with band energies (11 atoms, 250 k-points, bands at 38 k-points): 80 s on 4 vCPUs (Intel Xeon).", "r²SCAN single point with density of states (11 atoms, 112 k-points, 896-point k-mesh for the density of states): 57 s on 4 vCPUs (Intel Xeon).", "r²SCAN+SOC single point with density of states (11 atoms, 112 k-points, 896-point k-mesh for the density of states): 96 s on 16 vCPUs (Intel Xeon).", "r²SCAN+SOC single point with band energies (11 atoms, 112 k-points, bands at 11 k-points): 49 s on 16 vCPUs (Intel Xeon).", "Together these used 90 vCPU-minutes."]}}